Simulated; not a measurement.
{"formula": "FeI2", "space_group": "P-3m1", "property": "relaxed structure and ground state", "method": {"name": "RPBE", "program": "dft", "in_general": "The crystal is relaxed with density functional theory in a plane-wave PAW code, using RPBE, a GGA functional, with spin. DFT starts from a learned potential's guess (PET-MAD or PET-OMat) where that lies near the starting structure, and from the starting structure too where the guess goes far. A few collinear magnetic orders are tried wherever a moment survives, and the relaxation keeps the starting symmetry unless such an order lowers it. All this is at 0 K, for perfectly ordered crystals, without zero-point energy, spin–orbit coupling, a Hubbard U or long-range dispersion forces.", "caveats": ["Spin–orbit coupling, which is left out, may narrow or close this gap. In our tests on 207 iodides, pooled over methods from PBE and r²SCAN to hybrids and G₀W₀, it took 0.2 eV off the gap in the median, and up to 0.5."]}, "caution": "Some of these results are doubtful; see the notes after them.", "values": {"volume_Å3_per_atom": 42.63, "density_g_per_cm3": 4.02, "formation_energy_eV_per_atom": -0.118, "band_gap_eV": 0.3, "least_direct_gap_eV": 0.3, "magnetic_order": "antiferromagnetic", "net_spin_moment_μB_per_formula_unit": 0.0, "largest_atomic_spin_moment_μB": 3.45}, "structure": {"cell": {"a": 4.143, "c": 8.601}, "sites": [["Fe", "1a", 0, 0, 0], ["I", "2d", "1/3", "2/3", 0.1859]], "relaxed_in": "RPBE", "starting_structure": "a calculated one from the Materials Project", "before_relaxation": {"space_group": "P-3m1", "cell": {"a": 4.038, "c": 7.041}, "sites": [["Fe", "1a", 0, 0, 0], ["I", "2d", "1/3", "2/3", 0.2272]]}}, "measured": ["Measured at an unlisted temperature: a = 4.040 Å and c = 6.750 Å (Wyckoff, Crystal Structures, volume 1, 1963; COD 9009103). The relaxed volume is 34.0% larger. Only the cell is compared, since that entry's coordinates are uncertain."], "notes_on_the_results": {"notes": ["Relaxed FeI₂: space group P-3m1, 3 atoms in the primitive cell, 42.63 Å³ per atom, 4.02 g/cm³", "Neighbours: Fe has 6 I at 2.88 Å [FeI₆ octahedron]. I has 3 Fe at 2.88 Å.", "The strongest bonds, judged by their lengths, form layers, and the shortest contact between those is I–I at 5.91 Å.", "Formation energy: −0.118 eV per atom, from ferromagnetic bcc Fe (space group Im-3m) and solid I₂ (space group Cmce).", "Magnetism: antiferromagnetic, with no net moment. Spins are opposed in 2/3 of the Fe–Fe pairs at 4.14 Å. The spins form alternating (011) layers, 3.3 Å apart. The moments within atomic spheres, whose radii are about 0.4 of each atom's shortest bond and so grow with it, are Fe ±3.45 μB.", "This is the lowest state found from 23 collinear starts. On one structure close to the final one, rougher runs with fewer k-points give the states these energies in meV per Fe, by the share of Fe–Fe pairs that are opposed: all at 4.12 Å, half at 4.16 Å, all at 7.14 Å, none at 7.17 Å and none at 8.60 Å, −5.5; all at 4.12 Å, half at 4.16 Å, all at 7.14 Å, none at 7.17 Å and all at 8.60 Å, −5.4; none at 4.12 Å, none at 4.16 Å, none at 7.14 Å, none at 7.17 Å and all at 8.60 Å, −0.3; parallel, 0; this order (all at 4.12 Å, half at 4.16 Å, none at 7.14 Å, all at 7.17 Å and all at 8.60 Å), +10.4. With each relaxed and with the full k-points, this state lies 5.5 meV per Fe below parallel spins. The order that is lowest in the list ends 2.7 meV per Fe above this one. The list leaves out further states, from +4.7 up. In the list, the states at −0.3, 0 and +10.4 are metals.", "The starting symmetry leaves electrons in a partly filled degenerate level, so strains that split it were tried too, and led to this state. Parallel spins weren't found with the same distortion, so the small difference between the two may hold more than a coupling of the spins, and isn't counted as one.", "That distortion strains the crystal by up to 1.8% and shifts atoms by up to 0.04 Å, which is averaged out in the structure above. Before that averaging, Fe has 6 I (2 at 2.86, 2 at 2.88 and 2 at 2.89 Å).", "Band gap (RPBE): 0.30 eV, direct. That is in the zone of the magnetic cell, which is twice as large as the crystal's primitive cell and folds its bands. Spin–orbit coupling, which is left out, may narrow or close this gap. In our tests on 207 iodides, pooled over methods from PBE and r²SCAN to hybrids and G₀W₀, it took 0.2 eV off the gap in the median, and up to 0.5."], "on_the_method": {"caveats": ["Its layers, chains or molecules are all but unbound in this functional, so its volume probably depends on where the relaxation stopped."]}}, "run_times": {"this_calculation": ["RPBE single point, 38 runs: from 1 s (3 atoms, 196 k-points, light settings) to 1.8 min (6 atoms, 72 k-points, spin-polarised, light settings) on 4 vCPUs, summing to 13 min.", "RPBE single point, 3 runs (spin-polarised): from 19 s (6 atoms, 54 k-points, light settings) to 56 s (6 atoms, 168 k-points) on 16 vCPUs, summing to 1.7 min.", "RPBE relaxation, 3 runs (3 atoms, spin-polarised): from 23 s (405 k-points, 2 steps) to 2.5 min (324 k-points, 7 steps) on 4 vCPUs (Intel Xeon), summing to 5.2 min.", "RPBE relaxation, 7 runs (spin-polarised): from 31 s (3 atoms, 2,048 k-points, 3 steps) to 4.1 min (6 atoms, 1,024 k-points, 8 steps) on 16 vCPUs, summing to 16 min.", "RPBE relaxation (3 atoms, 1,734 k-points, spin-polarised, 6 steps): 29 min on 16 vCPUs (Intel Xeon).", "RPBE single point with band energies, 2 runs (6 atoms, 168 k-points, spin-polarised): 14 s (bands at 17 k-points) and 49 s (bands at 300 k-points) on 16 vCPUs.", "Together these used 14 vCPU-hours."]}}